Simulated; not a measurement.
{"film": "amorphous In–Ga oxide (In:Ga = 3:1)", "defect": "one added Cl", "series": "Added Cl atoms in amorphous In–Ga oxide (In:Ga = 3:1), from site to site", "method": "Plane-wave PAW DFT in our DFT code, at the one k-point (¼, ¼, ¼) and at the film's own fixed lattice. r²SCAN found the structures, with the middle of a smooth cutoff at 330 eV in the searches and then at 540 eV. HSE06, DD-PBE0 and HISS are single points at those structures, at 510 eV. DD-PBE0 has 1/ε∞ = 0.255 of exact exchange, by the film's calculated ε∞, and HISS is a double range-separated hybrid. An even number of electrons was relaxed without spin, and then tested for a lower magnetic state in r²SCAN, but not in the hybrids. \"HSE06, relaxed\" is no single point, but has each structure converged again in HSE06. At each charge DFT relaxed starting structures about the site. Where a first round of those gave a form of the wanted sort, with an even number of electrons, a learned potential proposed more. The lowest form of that sort was taken, which needn't be the lowest in the cell. Where hops were searched, it then settled, step by step, into any lower minimum that it reaches with its charge kept, either over less than 0.2 eV or, if that minimum is no hop away, by a way no higher than its lowest hop. The film wasn't annealed about it. Only the ion Cl⁻ was searched, between the film's atoms or in the place of an O that it pushes out. The first starts lay within about 3.5 Å of the chosen O, and were followed wherever they relaxed to. A formation energy has the Fermi level at the same method's conduction edge, counts Cl from ½Cl₂ at rest, and has Kumagai and Oba's correction for a charge's images. The edges are from a 2×2×2 mesh through Γ. Electrons that spread over more than a quarter of the atoms are the band's, and give no value. Atoms' charges and spins, lengths and harmonic wavenumbers are r²SCAN's, the last with all but the defect's own atoms held. A free energy adds the ideal gases, those atoms' modes and an O₂'s spin states, less the chosen O's three modes for each O of the film that those atoms include or replace, and no other change in the film's vibrations or edges. To see whether the glass itself had relaxed, each of r²SCAN's forms was undone and relaxed, which can miss a gain. A form one hop away wasn't, and may include one. It's the end of a hop that was recorded, and others may end lower. In, Ga and Zn count as bonded to O, F or N within 2.65, 2.35 and 2.5 Å, and to Cl within 0.35 more. Two anions are bonded within 2.1 Å, or 2.3 with Cl. A metal's count of O leaves out an added O₂. Its bond to O is broken or made if it passes that length by 0.15 Å on both sides. Coordinates are in Å from the middle of the defect's anions, or from the O that has most of a lone hole, as are a form's distances to the chosen site and to other forms. The film's change leaves out any atom that is added or taken out, with its bonds.", "film's_making": "The film is modelled by 8 cubic, periodic and stoichiometric cells of 180 atoms, with no surface and no hydrogen of their own. A learned potential cooled each from a melt, at 10 K/ps from 1,900 to 700 K, at no pressure. r²SCAN relaxed the cells to zero pressure, though a cube keeps a shear stress of about 1 GPa, and aged them: it put a vacancy (neutral, and +2) or a proton at each O, or a hydride beside each metal atom, relaxed, undid that and relaxed again, and kept any form that was over 0.04 eV lower with no O–O or metal–metal bond. A wider search can still find lower ones. A sputtered or ALD film isn't made so, and its structure may differ.", "known_errors": "At 30 sites of ten such defects in three compositions, r²SCAN's search was repeated with up to twice the starts and other random shakes. Of their 55 forms, 51 kept their energy within 0.05 eV. The other four differed by 0.3 to 0.5 eV (20 to 35% of r²SCAN's mean gap), two each way, so a search can miss a lower form. In cells four times as large, relaxed again in r²SCAN at the lower cutoff and with no new search, 55 formation energies moved by 0.13 eV, and 39 levels by 0.12 (root mean squares; both about 9% of that gap). Those of charged added O, of two holes and of two trapped electrons moved by up to 0.5. At the same structures, 16 r²SCAN levels differed in VASP by 0.04 eV, and 47 formation energies by 0.08 (root mean squares; 3 and 6% of that gap).", "lab_check": "No energy or level of this defect in an amorphous film was compared with a measurement, so those and their trends with composition are unchecked. In crystals, the enthalpies of making ZnCl₂, GaCl₃ and InCl₃ from their metals' oxides and Cl₂, with O₂ given off, were compared with measured ones, at 298 K and with r²SCAN's harmonic modes. HSE06's were 0.06 eV off for each Cl (a root mean square; 25% of these small enthalpies), within our bar of 0.2 eV, r²SCAN's 28%, DD-PBE0's 24% and HISS's 9%. HSE06's changes between metals were off by 12% of the measured changes, within our bar of 50%. None has dispersion, which would lower these open crystals, so errors may cancel there. HSE06's gap of amorphous InGaZnO₄ is 21% under measured ones, and DD-PBE0's and HISS's are 8 to 9% over.", "cell": {"atoms": "In54 Ga18 O108", "side_Å": 13.26, "film's_density_g/cm³": 6.51}, "site": "cell 4, site 170, an O that was chosen at random, apart from its cell's others", "cell's_gap_eV": {"r²SCAN": 1.29, "HSE06": 2.25, "DD-PBE0": 2.99, "HISS": 3.19, "HSE06, relaxed": 2.3}, "calculated_static_permittivity_in_the_correction": 15.0, "charges": [{"charge": "−1", "starting_structures": "45", "it_is": "a chloride ion", "its_anions": [{"atom": "Cl", "its_metals_(and_how_many_O_each_has)": "In at 2.54 Å (5 O), In at 2.60 Å (4 O), In at 2.90 Å (5 O)", "Bader_charge_e": -0.68}], "from_the_chosen_site_Å": 4.75, "film's_change": {"furthest_move": "O by 0.95 Å", "move_over_0.5_Å": "2 O", "bonds_made": "1 In–O"}, "atoms_within_3.5_Å_xyz": "Cl 0.00 0.00 0.00; In 0.67 -1.62 1.83; In -0.59 -0.26 -2.52; O -2.16 1.30 1.22; O 2.54 -0.72 1.02; In 2.50 -1.05 -1.05; O 1.39 0.08 -2.55; O -2.40 0.30 -1.66; Ga -2.34 1.76 -0.52; O 0.88 2.60 1.74; O 0.23 -3.25 0.51; O -1.27 -1.69 2.58", "its_own_atoms'_wavenumbers_cm⁻¹": [278, 215, 117], "formation_energy_eV": {"r²SCAN": 0.11, "HSE06": 0.39, "DD-PBE0": 0.04, "HISS": -0.11, "HSE06, relaxed": 0.31}, "of_which_the_images'_correction_in_r²SCAN_eV": 0.08, "to_add_for_a_free_energy_eV": {"against": "1 bar of Cl₂", "100 °C": 0.34}}], "note_on_the_runs": "A run of rough relaxations has up to four, with the time of all and the steps of the longest.", "run_times": ["rough r²SCAN relaxations of a search, in our DFT code, 13 runs (180 to 181 atoms): 201 to 1,908 s each on 4 vCPUs (AMD EPYC, Intel Xeon).", "relaxations with a learned potential, and not DFT (181 atoms): 10 s on one shared H100.", "r²SCAN relaxation and single point, in our DFT code (181 atoms): 178 s on 8 vCPUs (AMD EPYC).", "single points in HSE06, DD-PBE0, HISS, with the search for lower states, in our DFT code (181 atoms): 42 s on one H100.", "HSE06 relaxation and single point, in our DFT code (181 atoms): 25 s on one H100.", "r²SCAN force constants by finite differences, in our DFT code, 2 runs (180 to 181 atoms): 259 to 318 s each on 8 vCPUs (AMD EPYC).", "the molecule Cl₂ in each method, with its modes, in our DFT code (2 atoms): 215 s on 8 vCPUs (AMD EPYC 9755).", "rough r²SCAN relaxations of a search, in our DFT code (180 atoms): 8 s on one H200.", "r²SCAN relaxation and single point, in our DFT code (180 atoms): 12 s on one H200.", "single points in HSE06, DD-PBE0, HISS, with the search for lower states, in our DFT code (180 atoms): 41 s on one H200.", "HSE06 relaxation and single point, in our DFT code (180 atoms): 24 s on one H200.", "single points in r²SCAN, HSE06, DD-PBE0, HISS, with the search for lower states, in our DFT code (180 atoms): 150 s on one H200.", "single points in HSE06, with the search for lower states, in our DFT code (180 atoms): 41 s on one H200."]}